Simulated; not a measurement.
{"formula": "BiSc2TaO8", "space_group": "Cmmm", "property": "relaxed structure and formation energy", "method": {"name": "r²SCAN", "program": "dft", "known_error": "On oxides and halides in our tests, it missed measured formation enthalpies by 0.07 eV per atom and volumes by 1% on average. Its competing phases and elements may have used any of our builds. Put on one zero, their energies agreed within 0.13 meV per atom in nine of ten, but about one magnetic run in fifty ended in another state."}, "notes": ["A learned potential took the relaxation's first steps, and DFT finished it. No distortion of lower symmetry was looked for, except any that an order of spins or orbitals brings, so the crystal may be unstable against one.", "The values with spin–orbit coupling rest on a further run, with no atom moved. All the others leave it out. In our tests on four compounds of Pb, formation energies lay 0.12 eV per atom below measured enthalpies on average without the coupling, and 0.03 below with it.", "The hull is built from a list of measured and predicted phases of these elements, in the same method. Most of those were relaxed by a learned potential and then loosely by DFT, which in a few left the potential's cell as it was.", "In our tests the cohesive energies of 22 transition metals missed by 0.4 eV per atom on average, and a compound carries its elements' errors in proportion.", "Without spin–orbit coupling, which lowers free atoms of Tl, Pb, Bi and Po, the cohesive energy is too high.", "A label such as O1 counts that element's sites, in the structure's order.", "The formation energy is relative to rhombohedral Bi, hcp Sc (ferromagnetic in r²SCAN, unlike the real metal; the moments lower that metal by about 40 meV per Sc atom), bcc Ta and O₂ molecules.", "Our list of phases has no other structure of this formula, so none was compared."], "structure": {"cell": {"a": 6.67, "b": 6.898, "c": 6.452}, "sites": [["Bi", "2a", 0, 0, 0], ["Sc", "4l", 0, 0.5, 0.2584], ["Ta", "2d", 0, 0, 0.5], ["O", "4g", 0.3051, 0, 0], ["O", "4h", 0.2951, 0, 0.5], ["O", "8n", 0, 0.1911, 0.2641]], "relaxed_in": "r²SCAN", "before_relaxation": {"source": "a calculated one from the Alexandria database", "space_group": "Cmmm", "cell": {"a": 6.748, "b": 6.988, "c": 6.517}, "sites": [["Bi", "2a", 0, 0, 0], ["Sc", "4l", 0, 0.5, 0.2595], ["Ta", "2d", 0, 0, 0.5], ["O", "4g", 0.3086, 0, 0], ["O", "4h", 0.2954, 0, 0.5], ["O", "8n", 0, 0.1916, 0.2664]]}}, "values": {"formation_energy_eV_per_atom": -2.764, "energy_above_hull_meV_per_atom": 59, "cohesive_energy_eV_per_atom": 6.18, "band_gap_eV": 0.91, "gap_is_direct": true, "least_direct_gap_eV": 0.91, "density_g_per_cm3": 6.8, "volume_Å3_per_atom": 12.37, "magnetic_order": "none", "formation_energy_with_spin_orbit_eV_per_atom": -2.724, "band_gap_with_spin_orbit_eV": 0.95, "least_direct_gap_with_spin_orbit_eV": 0.95, "dimensions_of_bonding": 3, "is_polar": false, "nearest_neighbours_Å": {"Ta–O": 1.97, "Bi–O": 2.03, "Sc–O": 2.07}, "neighbours": {"Bi": "6 O (2 at 2.03 and 4 at 2.15 Å) [BiO₆ octahedron, angles 75 to 105°]", "Sc": "6 O (2 at 2.07, 2 at 2.11 and 2 at 2.13 Å) [ScO₆ octahedron, angles 76 to 101°]", "Ta": "6 O (2 at 1.97 and 4 at 2.01 Å) [TaO₆ octahedron, angles 82 to 98°]", "O1": "1 Bi at 2.03 Å and 2 Sc at 2.11 Å", "O2": "1 Ta at 1.97 Å and 2 Sc at 2.07 Å", "O3": "1 Ta at 2.01 Å, 1 Sc at 2.13 Å and 1 Bi at 2.15 Å"}, "shortest_distances_of_other_pairs_Å": {"Sc–Sc": 3.12, "Bi–Ta": 3.23, "Sc–Ta": 3.68, "Bi–Sc": 3.73}, "lowest_mixture_of_other_formulas": [{"formula": "BiTaO4", "space_group": "Pnna", "share_of_atoms": 0.5, "formation_energy_eV_per_atom": -2.427, "structure_is_from": "the Materials Project"}, {"formula": "Sc2O3", "space_group": "Ia-3", "share_of_atoms": 0.417, "formation_energy_eV_per_atom": -3.857, "structure_is_from": "the Materials Project"}, {"formula": "O2", "space_group": "C2/m", "share_of_atoms": 0.083, "formation_energy_eV_per_atom": -0.028, "structure_is_from": "the Materials Project"}], "energy_above_that_mixture_meV_per_atom": 59}, "notes_on_the_results": {"notes": ["Through its 6 O, Bi shares edges with 2 Ta, and corners with 8 Sc. Through its 6 O, Sc shares edges with 2 Sc, and corners with 4 Bi and 4 Ta. Through its 6 O, Ta shares edges with 2 Bi, and corners with 8 Sc.", "No moments survive from a start with parallel spins.", "The band gap is direct, at Γ.", "Spin–orbit coupling changes the gap by at most a third, and on average narrows the direct gaps by under a third of the least one, so the bands are taken not to be inverted by it.", "At its size, the gap in r²SCAN is typically 20 to 40% too narrow, by our tests, and can be under half the real one."]}, "run_times": {"relaxation_and_ground_state": ["The learned potential PET-MAD, first guess at the structure, which DFT may not use (12 atoms): 14 s on 4 vCPUs (AMD EPYC).", "r²SCAN single point, 3 runs (12 atoms): from 9 s (96 k-points) to 13 s (256 k-points) on 4 vCPUs (AMD EPYC), summing to 35 s.", "r²SCAN relaxation (12 atoms, 144 k-points, 6 steps): 8 s on 16 vCPUs (AMD EPYC).", "r²SCAN single point with band energies (12 atoms, 150 k-points, bands at 144 k-points): 10 s on 16 vCPUs (AMD EPYC).", "r²SCAN single point with band energies (12 atoms, 150 k-points, bands at 4 k-points): 9 s on 4 vCPUs (AMD EPYC).", "r²SCAN+SOC single point with band energies, 2 runs (12 atoms, 96 k-points): 8 s (bands at 10 k-points) and 11 s (with a search for the band edges over many further k-points) on 16 vCPUs (AMD EPYC).", "Together these used 14 vCPU-minutes."]}}